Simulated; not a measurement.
{"formula": "Sr2LaPaP4", "space_group": "P2/m", "property": "spin–orbit splittings at the band edges", "method": {"name": "r²SCAN with spin–orbit coupling", "program": "dft", "known_error": "In our tests on 11 semiconductors with no atom heavier than tellurium, r²SCAN's split-off energies were typically 5% under the measured ones (in Carrier and Wei, arXiv:cond-mat/0403409), while its gaps are usually too narrow, and its spin splittings have had only one test against measurement (Sakano et al., arXiv:1205.3005)."}, "notes": ["The bands, and so the gap, were made self-consistent with spin–orbit coupling, with no atom moved.", "The crystal has an inversion, which with time reversal keeps every level twofold, so no band's spins are split.", "Coordinates of k are in the reciprocal axes of the conventional cell.", "The remaining notes are on the crystal's structure and ground state.", "Few compounds of Pa have been made, so a missing competing phase is likelier than usual."], "caution": "The crystal's structure or ground state is in some doubt; see the notes after the results.", "values": {"r²SCAN_gap_without_the_coupling_eV": 0.56, "r²SCAN_gap_with_the_coupling_eV": 0.55, "valence_top_at": "zone-boundary point k = (0.5, 0, −0.5)", "conduction_bottom_at": "Γ", "valence_spin_splitting_meV": 0, "valence_spin_splitting_coefficient_α_eV_Å": 0, "conduction_spin_splitting_meV": 0, "conduction_spin_splitting_coefficient_α_eV_Å": 0}, "structure": {"cell": {"a": 7.333, "b": 4.234, "c": 7.359, "beta": 109.23}, "sites": [["Sr", "1a", 0, 0, 0], ["Sr", "1e", 0.5, 0.5, 0], ["La", "1f", 0, 0.5, 0.5], ["Pa", "1g", 0.5, 0, 0.5], ["P", "2m", 0.2624, 0, 0.7228], ["P", "2n", 0.2766, 0.5, 0.2822]], "relaxed_in": "r²SCAN+rVV10", "starting_structure": "a calculated one from the Alexandria database"}, "ground_state": {"method": "r²SCAN+rVV10", "program": "dft", "energy_above_hull_meV_per_atom": 17, "magnetic_order": "none"}, "notes_on_the_results": {"notes": ["Without the coupling, neither edge is a threefold level that lies clear of the other bands, so no split-off energy is given.", "The remaining notes are on the crystal's structure and ground state.", "At its size, the gap in r²SCAN+rVV10 is typically 20 to 40% too narrow, by our tests, and can be under half the real one."]}, "run_times": {"this_property": ["r²SCAN single point, 2 runs (8 atoms): 8 s (48 k-points) and 16 s (180 k-points) on 4 vCPUs (Intel Xeon).", "r²SCAN single point with band energies (8 atoms, 120 k-points, bands at 185 k-points): 9 s on 16 vCPUs (Intel Xeon).", "r²SCAN single point with band energies (8 atoms, 120 k-points, bands at 10 k-points): 17 s on 4 vCPUs (Intel Xeon).", "r²SCAN+SOC single point with band energies (8 atoms, 80 k-points, with a search for the band edges over many further k-points): 6 s on 16 vCPUs (AMD EPYC).", "Together these used 6.7 vCPU-minutes."]}}